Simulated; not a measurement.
{"formula": "HgCdTe2", "space_group": "Cm", "property": "point defect", "of": {"defect": "Cd vacancy", "site": ["Cd", "2a", 0.7501, 0, 0.2491]}, "method": {"name": "HSE06 supercell at one k-point, with the atoms held where r²SCAN+rVV10 left them after a search in PBEsol, and corrected for its size", "program": "VASP 6.6.1, with our DFT code for the band gap and the permittivities, and pydefect 0.10.1 for the correction", "known_error": "This sort of defect wasn't checked systematically, but donors' levels deeper than 0.1 eV were 0.3 eV from measured ones on average, and anion vacancies' 0.5 eV."}, "notes": ["The remaining notes are on the crystal's structure and ground state.", "The ground state's two gaps alone don't show whether spin–orbit coupling has inverted the bands.", "With spin–orbit coupling a gap in r²SCAN+rVV10 is usually too narrow, unless the bands are inverted, so it needn't be nearer the real one than the gap without."], "caution": "Some of these results are doubtful; see the notes after them.", "structure": {"cell": {"a": 15.299, "b": 4.614, "c": 7.979, "beta": 100.05}, "sites": [["Hg", "2a", 0, 0, 0], ["Hg", "2a", 0.25, 0, 0.7497], ["Cd", "2a", 0.5001, 0, 0.4996], ["Cd", "2a", 0.7501, 0, 0.2491], ["Te", "2a", 0.1878, 0, 0.0629], ["Te", "2a", 0.4376, 0, 0.812], ["Te", "2a", 0.6872, 0, 0.5613], ["Te", "2a", 0.9374, 0, 0.3134]], "relaxed_in": "r²SCAN+rVV10", "starting_structure": "a calculated one from the Alexandria database"}, "values": {"host_band_gap_eV": 0.73, "stable_charges": [2, 0, -2], "further_charges_may_be_stable": true, "transition_levels": [{"charges": "+2/0", "above_valence_band_eV": 0.09, "below_conduction_band_eV": 0.64}, {"charges": "0/-2", "above_valence_band_eV": 0.34, "below_conduction_band_eV": 0.39}]}, "ground_state": {"method": "r²SCAN+rVV10", "program": "our DFT code", "energy_above_hull_meV_per_atom": 5, "magnetic_order": "none"}, "notes_on_the_results": {"notes": ["Charges from +2 to −2 were calculated, in a supercell of 48 atoms whose images lie 12.2 Å apart. There, at one mean-value k-point, away from Γ, VASP relaxed 29 defect structures with PBEsol, and then, with r²SCAN+rVV10, the best at each charge that the defect held. A relaxation stops, often at its first step in the second functional, once it is predicted to gain under 4 meV more in the first or 8 meV in the second, and that gain is counted. One that runs out of steps may have up to 50 meV left. The size correction (after Kumagai and Oba) uses a static permittivity taken as 13.8 to 15.3 by axis. In our DFT code's perturbation theory with r²SCAN a polar vibration is too near zero in frequency to fix the permittivity, and that vibration is taken as real and very soft. That functional gives this crystal a direct gap of only 0.35 eV, so the permittivity is a rough one, from a coarse k-mesh that avoids the points of high symmetry. Of two sites it is on the one that is lowest at a charge of −2, by 0.00 eV in PBEsol. Its other charges were started only there, and on another site its levels may differ.", "VASP then ran HSE06 on three of the defect's structures and on the perfect cell, with the atoms held. Those are the states that were stable in r²SCAN or might become so, and the hybrid hasn't tested any other charge. The valence-band top is the perfect cell's highest level, moved by r²SCAN's step from its k-point to the true top, and the gap of 0.7 eV is HSE06's by our DFT code. These values leave out spin–orbit coupling, which narrows the ground state's gap by 0.25 eV.", "A hybrid can put a charge's structures and spins in another order than r²SCAN+rVV10 does, and tends to favour bonds between anions. So any other one that r²SCAN+rVV10 had relaxed was to be repeated too, if by r²SCAN+rVV10's differences of energy it would come within 0.2 eV of being stable in HSE06, or within 0.8 eV where it has more such bonds than r²SCAN+rVV10's choice. That added one run, at a charge of +2. For the charge of +2, a state with one more such bond lies 0.16 eV below the first one that HSE06 ran, and takes its place. r²SCAN+rVV10 had put it about as low as its own choice.", "As the Fermi level rises through the gap, the defect's charge goes from +2 to 0, then −2. (+2/0) lies 0.09 eV above the valence-band top and 0.64 eV below the conduction-band bottom. It takes more than one electron at once, and there the charge +1 lies at most 0.09 eV higher (which is what a free hole adds to the charge of 0), so the size of any negative U isn't known. (0/−2) lies 0.34 eV above the valence-band top and 0.39 eV below the conduction-band bottom. It takes more than one electron at once (negative U), and there the charge −1 lies 0.25 eV higher by a hydrogen-like estimate.", "Counting from the valence-band top, the study from r²SCAN+rVV10's energies, in the same gap, has (0/−2) at 0.22 eV.", "At a charge of −2, its 4 nearest Te (at first 2.82 Å away) move about 0.3 Å inwards. At a charge of 0, one Te atom nearby moves 1.0 Å towards the site, and then has 1 Hg at 2.84 Å, 1 Te at 2.84 Å and 1 Cd at 2.90 Å, while one other Te atom moves 0.8 Å towards the site. At a charge of +2, one Te atom nearby moves 3.4 Å, into the empty site, and then has 3 Te at 2.92 to 2.95 Å.", "At a charge of 0 or above, the vacancy's holes can bond the anions around it in many ways. So further starting structures brought those anions together, or moved one towards the empty site. The most promising new structures, if any, were also relaxed in r²SCAN+rVV10, and count where it finds them clearly lower. A still lower one isn't ruled out. That near the valence-band top, and at so high a charge, (+2/0) may not lie in the gap at all, given the error of the correction for the cell's size.", "At a charge of +2 it has in effect become Te on Cd's site beside a vacancy of Te. No barrier to that change was calculated, so a plain vacancy may persist, with other levels. Only the nearest neighbours are listed, so longer bonds may be left out.", "Another form of this crystal is 1 meV per atom lower, so this one may be unstable to a distortion that this supercell can't hold.", "The remaining notes are on the crystal's structure and ground state.", "In r²SCAN+rVV10, a gap as narrow as this crystal's is often half the real one, or less."]}, "run_times": {"this_property": ["Our DFT code, r²SCAN single point, 2 runs (8 atoms): 9 s (36 k-points) and 19 s (128 k-points) on 4 vCPUs (AMD EPYC).", "Our DFT code, r²SCAN single point with band energies (8 atoms, 80 k-points, bands at 141 k-points): 17 s on 16 vCPUs (AMD EPYC).", "Our DFT code, r²SCAN single point with band energies, 3 runs (8 atoms, 80 k-points): from 10 s (bands at 5 k-points) to 19 s (bands at 4 k-points) on 4 vCPUs (AMD EPYC), summing to 39 s.", "Our DFT code, HSE06 single point (8 atoms, 64 k-points): 2.7 min on 16 vCPUs (AMD EPYC).", "Our DFT code, r²SCAN DFPT permittivity and Born charges with their ground state (8 atoms, 36 k-points): 2.2 min on 16 vCPUs (AMD EPYC).", "Our DFT code, r²SCAN DFPT Γ-point phonons with their ground state (8 atoms, 36 k-points): 10 min on 16 vCPUs (AMD EPYC).", "pydefect, finite-size charge corrections, 25 runs: 2 to 3 s each on 4 vCPUs, summing to 57 s.", "Its runs, timed or not, include those on the perfect crystal, and the semilocal search for the defect's structures."]}}